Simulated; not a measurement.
{"formula": "CaGe2O5", "space_group": "Pbam", "property": "effective masses", "method": {"name": "r²SCAN without spin–orbit coupling or phonons, as the bare bands' conductivity masses, averaged over each edge's carriers at 300 K", "program": "The DFT code and BoltzTraP2 26.3.1"}, "notes": ["A carrier's mass is the harmonic mean over directions.", "The distance to the next band is the least at one k-point, among the states within 0.1 eV of the edge.", "Coordinates of k are in the reciprocal axes of the conventional cell.", "The remaining notes are on the crystal's structure and ground state.", "The measured crystal that matches it was made under high pressure, and may be only metastable at normal pressure.", "The gap in r²SCAN is typically 20 to 30% too narrow, by our tests."], "caution": "Some of these results are doubtful; see the notes after them.", "values": {"electron_mass_mₑ": 0.34, "electron_masses_by_direction_mₑ": {"along b": 0.32, "along c": 0.33, "along a": 0.37}, "electron_density_of_states_mass_mₑ": 0.33, "effective_density_of_conduction_states_at_300_K_per_cm3": 4.8e+18, "conduction_bottom_at": "Γ", "distance_to_the_next_conduction_band_eV": 2.06, "hole_mass_mₑ": 6.4, "hole_masses_by_direction_mₑ": {"along c": 4.3, "along b": 5.1, "along a": 24}, "hole_density_of_states_mass_mₑ": 13, "effective_density_of_valence_states_at_300_K_per_cm3": 1.2e+21, "valence_top_at": "near k = (0.01, 0.26, 0.5)", "distance_to_the_next_valence_band_eV": 0.0}, "structure": {"cell": {"a": 7.315, "b": 8.293, "c": 5.722}, "sites": [["Ca", "4g", 0.1352, 0.3337, 0], ["Ge", "4e", 0, 0, 0.2466], ["Ge", "4h", 0.1086, 0.6458, 0.5], ["O", "4f", 0, 0.5, 0.2918], ["O", "4g", 0.1573, 0.0552, 0], ["O", "4h", 0.1567, 0.072, 0.5], ["O", "8i", 0.1057, 0.7926, 0.2602]], "relaxed_in": "r²SCAN", "starting_structure": "a measured one from the Crystallography Open Database"}, "ground_state": {"method": "r²SCAN", "program": "dft", "energy_above_hull_meV_per_atom": 0, "magnetic_order": "none"}, "notes_on_the_results": {"notes": ["The valence band comes within 0.02 eV of its top at Γ too."], "on_the_method": {"known_error": "We have no test on bands as narrow as its holes', whose masses depend strongly on the functional, and whose real carriers often hop as small polarons, while in our tests the electrons' masses of 12 semiconductors were 8% off HSE06's."}}, "run_times": {"this_property": ["r²SCAN single point with band energies, 6 runs (32 atoms, 24 k-points): from 8 s (bands at 39 k-points) to 42 s (bands at 320 k-points) on 16 vCPUs (AMD EPYC), summing to 3.2 min.", "r²SCAN single point with band energies (32 atoms, 24 k-points, bands at 1 k-point): 11 s on 4 vCPUs (AMD EPYC).", "BoltzTraP2, band interpolation and Boltzmann transport (32 atoms, 12 bands, 558 irreducible k-points): 16 s on 4 vCPUs (AMD EPYC).", "Together these used 54 vCPU-minutes."]}}